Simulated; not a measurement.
{"material": "amorphous SiO₂/largely crystalline HfO₂ with an oxide layer of 75% Y and 25% Ta", "family": "dipole layers between amorphous silica and largely crystalline hafnia", "design": {"dopant": "Y", "codopant": "Ta", "share": 25}, "added_cations_1e14_per_cm2": {"Ta": 1.81, "Y": 5.44}, "method": "Learned potentials made this structure. NEP89 quenched the two films, and PET-MAD relaxed them, and then, with every mass set to 25 u, melted the middle of the stack at 5000 K, held it at 3200 K for 4.5 ps, cooled it to 1400 K in 9 ps and then to 100 K, and relaxed it. r²SCAN at 500 eV (PAW, Γ point, dipole correction) then relaxed it for up to 12 steps, towards 0.12 eV/Å. Atoms tagged 0 stayed where the potentials put them, and those tagged 2 moved as one body. The undoped stacks' and crystalline oxides' values were calculated beforehand in the DFT code, with the same PAW files. A threshold shift is the vacuum step of a blank, which is the same stack with a layer of HfO₂, less this stack's.", "check_against_measurements": "This method missed its check: for six elements, differences between mean shifts were 0.32 V off, where 0.25 was allowed and predicting no change gives 0.44. That supports a large change's direction, and not its size. The other quantities are unchecked. Measured with Y alone, in other stacks: −0.14 V for 0.1 nm of its oxide, and −0.22 V for 0.7 nm (Zheng et al., IEEE Transactions on Electron Devices, 2022).", "limits": "There is no silicon channel, gate metal or fixed charge, and the layer was put at the interface by hand. The potentials have no explicit long-range electrostatics. PET-MAD's energies favour large dipoles more than r²SCAN's do, so it probably exaggerates differences between layers. The slab's free faces can set its gap. The melt's height is fixed by an assumed volume for each oxide, which the added thickness mostly repeats.", "note": "This is one small glass. Its step scatters from glass to glass by 0.6 to 1.2 V, depending on the layer, so only the mean of many is a prediction. A state's shares are as the DFT code divides it among the atoms, and another division would give other shares.", "zero_of_the_shifts": "The blank only adds HfO₂ to HfO₂, which should shift nothing, yet its vacuum step lies 0.26 ± 0.05 V from that of the stack with no layer, for an unknown cause. So the zero of these shifts is unsure by about that much, and those from the blank were mostly more negative than the measured ones. This layer's mean shift is negative from the blank and positive from the stack with no layer, so the calculation doesn't show which way it moves a threshold.", "threshold_shift_of_all_cells_V": {"mean": -0.205, "standard_error": 0.072, "cells": 128, "mean_from_the_stack_with_no_layer": 0.06}, "r2SCAN": {"vacuum_step_hafnia_less_silica_eV": -1.285, "slab_gap_eV": 4.147, "highest_filled_state_shares": {"O": 0.95, "Si": 0.0, "Hf": 0.02, "Y": 0.01, "Ta": 0.01}, "lowest_empty_state_shares": {"O": 0.39, "Si": 0.0, "Hf": 0.34, "Y": 0.06, "Ta": 0.21}, "threshold_shift_V": -0.307, "largest_force_left_eV_per_angstrom": 0.083, "dopants": {"Ta": {"effective_coordination_number": 4.3, "oxygen_bond_angstrom": 1.894, "share_of_its_oxygens_on_Si": 0.0, "share_of_its_oxygens_on_Hf": 0.33}, "Y": {"effective_coordination_number": 5.45, "oxygen_bond_angstrom": 2.29, "share_of_its_oxygens_on_Si": 0.22, "share_of_its_oxygens_on_Hf": 0.52}}, "Si_O_Si_bridges": 46, "oxygens_on_one_Si": 4, "O_O_bonds": 0}, "structure_from_the_learned_potentials": {"cell_angstrom": [10.5, 10.5, 29.0], "elements": "O O O Si O Si O Si O O O Si Si O Si O Si O O Si O O O Si Si O O O Si Si O Si O Si O Si O Si O Si O O Si O Si O O O O Si O O O O O O O O O O Si O Si O Si O O O O O Si O O O O O Hf O Hf Hf Hf Hf O O O O Hf O O Hf O O Hf O O Hf O O Hf O O O Hf O O O O Hf O Hf Hf O O O Hf O Hf O Hf O Hf O O Hf O O O O O O O O O O Hf Hf O Hf O Hf O O Hf O O O Y O Ta Y Ta O O O O O Y Y O O Y O O O Y O", "tags": "0001011001011100000101101101110001101010100110110100101011000011010100011111211122112121222222122211211121212212221112121112222121121121221221121111111111111111111111", "positions_angstrom": [[5.747, 2.725, 7.482], [1.735, 3.892, 5.513], [0.318, 4.396, 7.66], [6.256, 3.083, 8.997], [6.294, 5.914, 7.342], [4.889, 3.904, 11.522], [1.475, 3.951, 9.922], [0.259, 4.372, 6.032], [9.318, 0.576, 5.252], [7.108, 5.852, 13.882], [5.131, 6.697, 5.246], [9.791, 7.252, 10.57], [0.779, 5.106, 9.026], [0.815, 2.246, 11.793], [8.843, 1.992, 5.912], [10.344, 5.91, 5.629], [7.461, 5.685, 8.444], [9.013, 8.357, 5.891], [1.593, 8.544, 7.616], [6.856, 7.86, 10.414], [6.5, 4.325, 5.291], [5.827, 8.835, 9.574], [6.13, 4.643, 16.249], [5.953, 2.95, 5.893], [1.776, 7.891, 9.094], [6.319, 7.7, 11.939], [3.918, 0.04, 8.478], [10.004, 5.856, 9.724], [10.095, 5.047, 12.483], [4.366, 8.969, 8.829], [9.634, 3.344, 5.422], [9.035, 6.769, 6.093], [1.346, 0.962, 8.284], [1.772, 3.556, 11.476], [8.415, 1.631, 11.954], [6.416, 5.857, 5.713], [0.546, 8.191, 10.12], [2.049, 9.017, 6.133], [6.055, 2.958, 12.208], [10.226, 0.905, 8.315], [6.903, 6.374, 9.778], [4.352, 7.884, 7.585], [3.193, 3.701, 6.241], [1.871, 6.291, 8.838], [5.9, 6.507, 13.031], [0.735, 9.336, 5.276], [3.145, 8.439, 9.779], [5.046, 5.374, 12.205], [9.304, 1.963, 7.481], [6.807, 1.59, 11.558], [8.743, 6.346, 7.666], [9.842, 10.011, 7.588], [9.42, 3.888, 11.499], [4.4, 3.028, 5.328], [8.464, 8.204, 10.381], [3.531, 5.275, 6.722], [5.134, 3.872, 9.904], [3.358, 3.352, 11.763], [7.236, 1.981, 5.577], [2.794, 10.474, 6.24], [9.833, 9.723, 5.988], [7.792, 6.409, 5.138], [9.743, 2.262, 11.23], [6.696, 1.813, 9.915], [3.943, 6.858, 6.348], [9.835, 1.401, 9.835], [7.516, 4.09, 8.761], [9.773, 6.608, 12.066], [2.828, 7.73, 5.535], [3.059, 2.506, 7.364], [2.815, 0.906, 7.593], [6.076, 0.313, 12.136], [5.799, 8.984, 16.441], [4.242, 2.574, 18.059], [7.579, 5.295, 18.197], [8.922, 7.454, 16.455], [0.453, 5.577, 23.432], [3.873, 5.091, 18.08], [9.164, 4.0, 18.444], [0.347, 1.348, 19.819], [2.204, 8.241, 22.327], [7.452, 5.578, 23.432], [2.28, 2.723, 20.01], [5.717, 1.019, 15.425], [7.454, 6.83, 21.848], [2.188, 7.962, 20.215], [9.202, 8.241, 22.33], [5.71, 2.698, 20.175], [7.451, 4.106, 22.044], [5.7, 2.99, 22.334], [0.452, 9.356, 22.044], [9.201, 4.43, 23.859], [7.454, 0.325, 23.438], [7.45, 1.579, 21.856], [5.726, 0.173, 19.985], [0.452, 0.324, 23.438], [5.707, 9.678, 23.859], [2.202, 4.428, 23.861], [5.625, 9.186, 18.491], [2.021, 0.188, 19.751], [7.455, 9.358, 22.04], [3.979, 10.489, 18.146], [7.484, 6.566, 19.782], [1.14, 7.79, 15.008], [5.697, 1.622, 23.81], [7.29, 7.926, 18.287], [2.201, 6.87, 23.799], [0.498, 6.581, 19.706], [5.702, 6.873, 23.802], [3.951, 5.577, 23.43], [5.788, 4.119, 18.183], [3.949, 4.104, 22.041], [9.2, 9.676, 23.862], [9.204, 1.62, 23.81], [2.248, 3.889, 18.252], [7.195, 0.034, 17.968], [2.314, 9.149, 18.528], [2.2, 1.618, 23.812], [9.104, 8.928, 18.076], [5.7, 4.432, 23.856], [4.072, 1.407, 19.738], [2.162, 5.421, 19.919], [7.51, 9.51, 14.606], [2.2, 2.987, 22.336], [0.452, 6.829, 21.846], [3.953, 6.83, 21.846], [2.205, 9.675, 23.857], [1.753, 10.256, 16.786], [9.205, 6.871, 23.804], [9.15, 2.669, 20.224], [0.53, 8.117, 18.198], [0.452, 1.577, 21.854], [0.218, 2.5, 18.203], [5.699, 5.424, 19.814], [9.2, 2.989, 22.335], [3.93, 6.458, 19.726], [3.949, 1.578, 21.854], [5.705, 8.241, 22.327], [9.191, 7.944, 20.087], [3.954, 0.325, 23.437], [3.957, 9.357, 22.043], [9.339, 5.41, 19.945], [7.438, 1.336, 19.67], [0.452, 4.104, 22.044], [5.664, 7.932, 20.212], [9.674, 4.882, 14.026], [3.702, 1.253, 16.316], [0.589, 5.242, 17.93], [1.596, 9.587, 15.022], [10.413, 6.102, 15.849], [7.435, 0.261, 15.934], [0.514, 0.401, 14.39], [1.221, 4.802, 12.372], [5.158, 7.419, 14.146], [9.314, 4.022, 16.391], [2.103, 2.821, 16.453], [5.438, 9.63, 13.829], [10.429, 1.836, 16.035], [9.359, 10.388, 16.689], [3.325, 10.127, 14.518], [7.67, 3.89, 14.869], [8.313, 1.793, 15.212], [9.31, 0.126, 19.486], [7.462, 2.73, 18.209], [6.74, 7.069, 15.967], [3.898, 7.902, 18.269]]}, "structure_after_r2SCAN": {"cell_angstrom": [10.5, 10.5, 29.0], "elements": "O O O Si O Si O Si O O O Si Si O Si O Si O O Si O O O Si Si O O O Si Si O Si O Si O Si O Si O Si O O Si O Si O O O O Si O O O O O O O O O O Si O Si O Si O O O O O Si O O O O O Hf O Hf Hf Hf Hf O O O O Hf O O Hf O O Hf O O Hf O O Hf O O O Hf O O O O Hf O Hf Hf O O O Hf O Hf O Hf O Hf O O Hf O O O O O O O O O O Hf Hf O Hf O Hf O O Hf O O O Y O Ta Y Ta O O O O O Y Y O O Y O O O Y O", "tags": "0001011001011100000101101101110001101010100110110100101011000011010100011111211122112121222222122211211121212212221112121112222121121121221221121111111111111111111111", "positions_angstrom": [[5.747, 2.725, 7.482], [1.735, 3.892, 5.513], [0.318, 4.396, 7.66], [6.268, 3.065, 8.978], [6.294, 5.914, 7.342], [4.795, 3.805, 11.432], [1.468, 3.924, 9.886], [0.259, 4.372, 6.032], [9.318, 0.576, 5.252], [6.937, 5.752, 13.666], [5.131, 6.697, 5.246], [9.776, 7.262, 10.54], [0.793, 5.108, 9.015], [0.736, 2.207, 11.767], [8.843, 1.992, 5.912], [10.344, 5.91, 5.629], [7.461, 5.685, 8.444], [9.013, 8.357, 5.891], [1.593, 8.544, 7.616], [6.845, 7.878, 10.366], [6.5, 4.325, 5.291], [5.848, 8.852, 9.504], [5.798, 4.372, 15.888], [5.953, 2.95, 5.893], [1.784, 7.89, 9.096], [6.193, 7.683, 11.839], [3.918, 0.04, 8.478], [10.018, 5.875, 9.687], [9.991, 4.977, 12.328], [4.367, 8.976, 8.813], [9.634, 3.344, 5.422], [9.035, 6.769, 6.093], [1.346, 0.962, 8.284], [1.705, 3.502, 11.44], [8.351, 1.623, 11.934], [6.416, 5.857, 5.713], [0.552, 8.193, 10.125], [2.049, 9.017, 6.133], [5.982, 2.897, 12.155], [10.226, 0.905, 8.315], [6.912, 6.374, 9.773], [4.352, 7.884, 7.585], [3.193, 3.701, 6.241], [1.892, 6.292, 8.843], [5.734, 6.42, 12.835], [0.735, 9.336, 5.276], [3.154, 8.445, 9.779], [4.901, 5.314, 11.983], [9.304, 1.963, 7.481], [6.757, 1.526, 11.497], [8.743, 6.346, 7.666], [9.842, 10.011, 7.588], [9.367, 3.847, 11.28], [4.4, 3.028, 5.328], [8.452, 8.221, 10.358], [3.531, 5.275, 6.722], [5.065, 3.767, 9.83], [3.283, 3.243, 11.728], [7.236, 1.981, 5.577], [2.794, 10.474, 6.24], [9.833, 9.723, 5.988], [7.792, 6.409, 5.138], [9.679, 2.214, 11.179], [6.723, 1.788, 9.863], [3.943, 6.858, 6.348], [9.792, 1.308, 9.83], [7.516, 4.09, 8.761], [9.701, 6.567, 12.006], [2.828, 7.73, 5.535], [3.059, 2.506, 7.364], [2.815, 0.906, 7.593], [6.0, 0.236, 11.986], [5.429, 8.772, 16.111], [3.881, 2.344, 17.699], [7.233, 5.066, 17.826], [8.623, 7.243, 16.163], [0.106, 5.315, 23.06], [3.518, 4.857, 17.716], [8.81, 3.757, 18.094], [-0.006, 1.102, 19.458], [1.857, 7.98, 21.956], [7.105, 5.316, 23.06], [1.942, 2.467, 19.66], [5.411, 0.793, 15.112], [7.107, 6.568, 21.477], [1.854, 7.715, 19.835], [8.855, 7.979, 21.958], [5.36, 2.454, 19.804], [7.104, 3.844, 21.673], [5.353, 2.728, 21.962], [0.105, 9.094, 21.673], [8.854, 4.168, 23.488], [7.107, 0.064, 23.066], [7.103, 1.317, 21.485], [5.378, -0.067, 19.63], [0.106, 0.063, 23.067], [5.36, 9.416, 23.488], [1.856, 4.166, 23.49], [5.271, 8.959, 18.134], [1.644, -0.068, 19.361], [7.108, 9.097, 21.669], [3.628, 10.264, 17.79], [7.137, 6.322, 19.414], [0.857, 7.586, 14.679], [5.35, 1.36, 23.439], [6.943, 7.702, 17.937], [1.854, 6.608, 23.428], [0.168, 6.332, 19.345], [5.355, 6.611, 23.43], [3.604, 5.316, 23.058], [5.432, 3.879, 17.809], [3.602, 3.842, 21.67], [8.853, 9.415, 23.491], [8.857, 1.358, 23.439], [1.905, 3.635, 17.906], [6.864, -0.205, 17.631], [1.973, 8.91, 18.139], [1.853, 1.356, 23.441], [8.78, 8.692, 17.74], [5.353, 4.17, 23.484], [3.725, 1.167, 19.373], [1.824, 5.164, 19.576], [7.236, 9.283, 14.37], [1.853, 2.725, 21.965], [0.105, 6.567, 21.475], [3.606, 6.568, 21.475], [1.858, 9.414, 23.486], [1.46, 10.025, 16.374], [8.858, 6.609, 23.432], [8.802, 2.43, 19.856], [0.205, 7.876, 17.822], [0.105, 1.316, 21.483], [-0.094, 2.282, 17.858], [5.356, 5.182, 19.436], [8.853, 2.728, 21.964], [3.582, 6.217, 19.357], [3.602, 1.317, 21.483], [5.358, 7.98, 21.956], [8.854, 7.702, 19.713], [3.608, 0.063, 23.066], [3.61, 9.096, 21.672], [8.996, 5.176, 19.581], [7.091, 1.096, 19.318], [0.105, 3.843, 21.673], [5.313, 7.682, 19.843], [9.468, 4.7, 13.807], [3.369, 1.039, 15.942], [0.27, 5.016, 17.598], [1.295, 9.386, 14.606], [10.157, 5.935, 15.586], [7.151, 0.086, 15.64], [0.175, 0.189, 14.024], [1.126, 4.752, 12.309], [4.897, 7.245, 13.926], [9.003, 3.783, 16.073], [1.768, 2.604, 16.082], [5.168, 9.454, 13.574], [10.136, 1.637, 15.684], [9.063, 10.202, 16.4], [3.024, 9.954, 14.122], [7.395, 3.704, 14.539], [8.01, 1.597, 14.889], [8.958, -0.11, 19.155], [7.114, 2.482, 17.848], [6.447, 6.871, 15.712], [3.554, 7.662, 17.896]]}, "run_times": ["melt and quench of 2 cells with the learned potential PET-MAD, 64 runs (166 atoms): 3,038 to 5,411 s each on 4 vCPUs (AMD EPYC).", "r²SCAN relaxation, 128 runs (166 atoms): 117 to 782 s each on 16 vCPUs (AMD EPYC, Intel Xeon).", "HSE06 single point, 4 runs (166 atoms): 373 to 841 s each on 16 vCPUs (AMD EPYC, Intel Xeon)."]}